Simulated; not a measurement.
{"fragment": "Ru(acac)2(CO)2", "formula": "RuC12H14O6", "covered_by": "acac*, 3 in the cell, or 1.9 a nm²", "abbreviations": {"acac": "acetylacetonate, C5H7O2"}, "face": "Ru(0001)", "about": "Part of a network of reactions for the thermal atomic layer deposition of Ru on itself. The slab was cut from the crystal at rev-vdW-DF2's lattice (a = 2.711, c = 4.276 Å), and is 6.4 Å thick, with its lowest 50% of atoms held. In rev-vdW-DF2's tests of this slab with Cl, CO and an adatom, a finer k-mesh than the energies' moved an energy of adsorption by up to 0.01 eV (0.5%), a wider cell (where the site was the same) by 0.01 eV (0.6%), and more held layers by 0.07 eV (3.3%), where the percentages are of those energies' mean size.", "method": "Plane-wave PAW DFT in our DFT code. rev-vdW-DF2 made the structures and vibrations, from starts that learned potentials proposed, and r²SCAN+rVV10, optB88-vdW and RPBE are single points on those structures. optB88-vdW is close kin to rev-vdW-DF2, so their agreement shows little. RPBE has no dispersion, so it binds large fragments too weakly, to the slab and to each other. A star marks what is adsorbed. Energies are electronic, with no zero-point energy unless they say so. PET-MAD ran with D3 dispersion. The slab is Ru100, with its lowest 50 atoms held, in a cell of 1.59 nm² by 30 Å, with a dipole correction. Its k-mesh is 2×2 shifted for structures and 3×3 shifted for energies, which are extrapolated from a Gaussian smearing of 0.2 eV. Each energy had a search for lower electronic states. rev-vdW-DF2's also tested for a magnet, and the other methods have spin only where it found one. In a bond or a structure the slab's atoms are marked (s) and the layer's (l), and z is from the slab's highest atom under the layer alone. Atoms count as bonded within 1.22 times the sum of their covalent radii plus 0.1 Å, and hollows of different stacking aren't told apart. Wavenumbers are with the slab held still, so by the reduced mass the stretch of a bond to one of its atoms is too low, by up to about half where that atom is much the lighter. The layer is held still too, so the stretch of a heavy atom's bond to one of its light atoms can be several times too low. The layer's copies are spectators, and whatever the equation names is added to them. Every structure has that same count, which stay whole on the slab but are arranged anew, and its energy is taken against the layer alone, as its own search arranged it, which needn't be the lowest way. What is added can squeeze the spectators into the rest of a small cell, which can cost more than on a wide face at this coverage. Only a metal atom that is added, bare or in a complex, may bond to spectators, and not if one of its ligands is their like. Any other bond to one counts as another species, and so as another step. Whether such a layer would form, or last at a process's temperature, isn't tested here.", "the_layer_alone_in_rev-vdW-DF2": {"copies_by_their_bonds": {"C to 1 Ru (×2); C to 2 Ru; O to 2 Ru (×2)": 3}}, "known_errors": ["Against 9 binding energies of H, O and small molecules on Ru, Rh and Ir, derived from measurements, the mean absolute error was 0.33 eV (29% of the mean size) in rev-vdW-DF2, 0.49 (43%) in r²SCAN+rVV10, 0.33 (29%) in optB88-vdW and 0.29 (25%) in RPBE. In rev-vdW-DF2, all of them were too strong. RPBE's error is mostly that of NH₃ and two alkanes, which it binds too weakly or not at all. In rev-vdW-DF2, 7 differences between them of over 0.2 eV (0.61 on average) were 25% off, and 100% had the right sign. So rev-vdW-DF2 missed our pass mark (0.2 eV and 25%, with differences under 50% off and 85% right in sign). Trends between faces are barely tested. No measured case had a halogen, a precursor or a large ligand, or was on Mo or a compound.", "In all 26 whole reactions that were checked against tabulated enthalpies (of metal halides, carbonyls and RuO₄), all four methods put the way from the gaseous precursor to the film too far uphill, by a mean 1.6 to 1.9 eV a molecule (47% to 57% of the mean size). Their spread doesn't show this error, and how it's shared among the steps is unknown.", "That check is of clean faces. Among spectators only two values were checked, water's binding among O on Ru and CO's barrier to burning among O on Rh (with 0.44 of a layer, against the measured 0.5), and the mean absolute error was 0.18 eV (20% of the mean size) in rev-vdW-DF2, 0.33 (37%) in r²SCAN+rVV10, 0.18 (21%) in optB88-vdW and 0.27 (30%) in RPBE. These are too few for a pass.", "A lower arrangement may exist. A fragment that is no step's reactant has seldom had such a start.", "Of 161 random states and tops on covered faces, a search twice as long from another seed found one lower by over 0.1 eV for 29 (18%), by 1.12 eV at most, and only a higher one for 25. It found one for 1 of the 2 that had none.", "In 14 random cases with no spin in the narrower cells, VASP's r²SCAN+rVV10 gave the saddles' heights over their two ends within 0.008 eV of this program's on average (1.0% of their mean size), and 0.04 eV at worst."], "search": "The learned potential PET-MAD relaxed 56 starts, and then 64 changes to the lowest. The starts brought the free molecule down onto the layer or into a hole in it, or took its poses from the clean face, so a lower form may lie behind a barrier. Another learned potential relaxed the lowest again. DFT relaxed 4 of the proposed structures.", "reaction": "Ru(acac)2(CO)2(g) → Ru(acac)2(CO)2*", "its_energy_eV": {"covered": {"rev-vdW-DF2": -2.2, "r²SCAN+rVV10": -3.17, "optB88-vdW": -2.37, "RPBE": 2.15, "range": "5.32 eV, 215% of their mean size (0.97 eV without RPBE)", "signs": "differ, but only by RPBE's"}, "clean": {"rev-vdW-DF2": -2.88, "r²SCAN+rVV10": -3.7, "optB88-vdW": -2.76, "RPBE": 0.52}}, "rise_from_the_clean_face_eV": {"rev-vdW-DF2": 0.68, "r²SCAN+rVV10": 0.52, "optB88-vdW": 0.39, "RPBE": 1.62, "range": "1.23 eV, 153% of their mean size (0.29 eV without RPBE)", "signs": "agree"}, "entrance": {"about": "A rough estimate of what it costs to get through the layer. PET-MAD pressed the molecule through the layer onto the slab and lifted it off in several ways, and DFT relaxed only the highest point of the lowest one or two, with the height of its centre held and springs that keep its bonds from stretching far, which can raise it. A point whose layer then moved by over 0.8 Å is passed over, so the easiest way in may be lower. It lay 4.4 Å from the slab. That is no saddle, it includes any rearranging of the layer, and the factor has no entropy. The layer moved by up to 0.7 Å in that relaxation, so a point further in may lie higher.", "above_the_free_molecule_eV": {"r²SCAN+rVV10": 0.21, "optB88-vdW": 0.09, "RPBE": 0.33, "signs": "agree"}, "°C": [200, 300, 400], "log10_Boltzmann_factor": {"rev-vdW-DF2": [-3.4, -2.8, -2.4], "r²SCAN+rVV10": [-2.3, -1.9, -1.6], "optB88-vdW": [-1.0, -0.8, -0.7], "RPBE": [-3.6, -2.9, -2.5], "range": [2.6, 2.1, 1.8], "range_without_RPBE": [2.4, 2.0, 1.7]}}, "in_rev-vdW-DF2": {"bonded": "Ru to 1 Ru; C to 1 Ru (×2); O to 1 Ru (×3); C to 3 Ru", "bonded_on_the_clean_face": "Ru to 1 Ru; O to 1 Ru (×3); C to 1 Ru (×2); H to 1 Ru; C to 2 Ru", "bonds_to_the_slab_Å": {"Ru1–Ru(s)": [2.9], "C6–Ru(s)": [2.23], "O7–Ru(s)": [2.09], "C8–Ru(s)": [2.23], "O15–Ru(s)": [2.1], "C32–Ru(s)": [2.05, 2.14, 2.39], "O33–Ru(s)": [2.12]}, "own_bonds_Å": {"C2–C6": 1.5, "Ru1–O7": 2.08, "C6–O7": 1.36, "C6–C8": 1.46, "C8–C10": 1.41, "C10–C11": 1.5, "Ru1–O15": 2.13, "C10–O15": 1.35, "C16–C20": 1.51, "Ru1–O21": 2.12, "C20–O21": 1.28, "C20–C22": 1.4, "C22–C24": 1.41, "C24–C25": 1.51, "Ru1–O29": 2.08, "C24–O29": 1.28, "Ru1–C30": 1.82, "C30–O31": 1.17, "Ru1–C32": 2.13, "C32–O33": 1.29}, "bader_charge_e": -1.33, "bader_charges_e": {"Ru1": 1.22, "C2": 0.02, "C6": 0.46, "O7": -1.01, "C8": -0.11, "C10": 0.52, "C11": -0.01, "O15": -1.1, "C16": 0.02, "C20": 0.77, "O21": -1.1, "C22": -0.07, "C24": 0.76, "C25": 0.01, "O29": -1.07, "C30": 0.91, "O31": -1.15, "C32": 0.28, "O33": -1.06}, "work_function_eV": {"the_layer_alone": 4.08, "with_it": 3.33}, "wavenumbers_cm-1": "32 56 60 73 75 87 92 105 107 114 130 140 141 161 192 201 219 222 229 247 261 267 273 291 307 316 324 342 376 386 393 418 422 427 449 485 523 530 537 543 552 572 579 599 648 654 661 764 793 841 875 925 931 953 985 996 997 1001 1008 1015 1017 1114 1187 1204 1215 1246 1250 1285 1334 1343 1345 1366 1367 1379 1403 1412 1417 1418 1420 1428 1455 1472 1507 1549 1918 2718 2858 2905 2920 2942 2944 2999 3002 3032 3040 3042 3046 3080 3108", "to_the_nearest_spectators_Å": ["H14–O(l) 2.04", "O15–H(l) 2.18", "O33–H(l) 2.32"], "structure_Å": "Ru1 0.00 0.00 2.73; C2 1.11 4.07 2.58; H3 1.23 3.99 3.68; H4 1.91 4.75 2.22; H5 0.13 4.51 2.35; C6 1.27 2.70 1.98; O7 0.12 1.96 2.03; C8 2.62 2.17 2.12; H9 3.36 2.84 2.56; C10 2.93 0.79 2.10; C11 4.20 0.26 2.70; H12 4.74 -0.47 2.05; H13 3.92 -0.33 3.59; H14 4.89 1.06 2.96; O15 1.98 -0.15 1.93; C16 2.26 1.35 6.26; H17 1.58 2.15 6.59; H18 3.07 1.84 5.70; H19 2.67 0.84 7.14; C20 1.51 0.41 5.34; O21 0.99 0.97 4.32; C22 1.46 -0.96 5.65; H23 1.93 -1.28 6.57; C24 0.84 -1.95 4.87; C25 0.84 -3.38 5.37; H26 -0.20 -3.68 5.59; H27 1.21 -4.05 4.57; H28 1.45 -3.50 6.27; O29 0.25 -1.80 3.74; C30 -1.68 0.24 3.40; O31 -2.73 0.43 3.87; C32 -0.77 -1.50 1.43; O33 -1.76 -2.18 1.89; Ru(s) -0.92 -0.06 -0.03; Ru(s) 0.37 2.27 -0.01; Ru(s) 3.14 2.20 -0.05; Ru(s) 1.81 -0.15 -0.16; Ru(s) -2.30 -2.46 -0.14; Ru(s) 0.43 -2.45 -0.07; O(l) 6.21 2.31 2.03; H(l) 2.78 -2.17 1.83; H(l) -3.96 -2.35 2.61"}, "run_times": ["a search for a fragment's layers with the learned potential PET-MAD (226 atoms): 8,138 s on 16 vCPUs (AMD EPYC).", "anneals by molecular dynamics, and relaxations with a learned potential, and not DFT (142 atoms): 126 s on one shared H100.", "relaxations with a learned potential, and not DFT, 2 runs (142 to 175 atoms): 2 to 3 s each on one shared H100.", "rev-vdW-DF2 relaxation of a slab in our DFT code, 8 runs (142 to 175 atoms): 191 to 1,642 s each on 16 vCPUs (AMD EPYC, Intel Xeon).", "rev-vdW-DF2 single point on a slab in our DFT code, with a search for lower electronic states, 3 runs (142 atoms): 72 to 862 s each on 16 vCPUs (AMD EPYC, Intel Xeon).", "a search for a fragment's poses with the learned potential PET-MAD (133 atoms): 1,183 s on 16 vCPUs (AMD EPYC).", "a search for a fragment's poses among spectators with the learned potential PET-MAD (175 atoms): 3,393 s on 16 vCPUs (Intel Xeon).", "a run of our DFT code that needed more memory, 4 runs (142 to 175 atoms): 353 to 612 s each on 16 vCPUs (AMD EPYC, Intel Xeon).", "rev-vdW-DF2 single point on a slab in our DFT code, with a search for lower electronic states, 4 runs (142 to 175 atoms): 532 to 1,482 s each on 32 vCPUs (AMD EPYC, Intel Xeon).", "r²SCAN+rVV10 single point on a slab in our DFT code, with a search for lower electronic states, 4 runs (142 to 175 atoms): 599 to 1,213 s each on 16 vCPUs (AMD EPYC, Intel Xeon).", "optB88-vdW single point on a slab in our DFT code, with a search for lower electronic states, 4 runs (142 to 175 atoms): 176 to 581 s each on 16 vCPUs (AMD EPYC, Intel Xeon).", "RPBE single point on a slab in our DFT code, with a search for lower electronic states, 4 runs (142 to 175 atoms): 115 to 166 s each on 16 vCPUs (AMD EPYC).", "rev-vdW-DF2 force constants of an adsorbate by finite differences in our DFT code, 6 runs (175 atoms): 1,518 to 4,013 s each on 16 vCPUs (AMD EPYC, Intel Xeon).", "rev-vdW-DF2 relaxation with a molecule's height held in our DFT code, with the learned potential PET-MAD choosing the steps, 2 runs (175 atoms): 2,034 to 2,463 s each on 16 vCPUs (AMD EPYC, Intel Xeon)."]}